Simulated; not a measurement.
{"formula": "ZrRh4Zn2Ge", "space_group": "P4/mmm", "property": "band gap", "method": {"name": "HSE06, without phonons or spin–orbit coupling", "program": "dft", "known_error": "In our tests HSE06 closed several narrow gaps, of up to 0.3 eV, and an optical one of 0.75 eV. A zero can also be false where the real crystal has a lower symmetry."}, "values": {"band_gap_eV": 0.0}, "structure": {"cell": {"a": 4.214, "c": 6.46}, "sites": [["Zr", "1a", 0, 0, 0], ["Rh", "4i", 0, 0.5, 0.2684], ["Zn", "1b", 0, 0, 0.5], ["Zn", "1c", 0.5, 0.5, 0], ["Ge", "1d", 0.5, 0.5, 0.5]], "relaxed_in": "r²SCAN", "starting_structure": "a calculated one from the Open Quantum Materials Database"}, "ground_state": {"method": "r²SCAN", "program": "dft", "energy_above_hull_meV_per_atom": 0, "band_gap_eV": 0.0, "magnetic_order": "none"}, "run_times": {"this_property": ["HSE06 single point with band energies (8 atoms, 245 k-points, bands at 6 k-points): 3.4 min on 16 vCPUs (AMD EPYC)."]}}